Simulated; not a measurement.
{"formula": "Ca3Al4Sn2", "space_group": "P-62m", "property": "relaxed structure and formation energy", "method": {"name": "r²SCAN", "program": "dft", "known_error": "On alloys and other crystals with few anions or none in our tests, it missed measured formation enthalpies by 0.05 eV per atom and volumes by 1.5% on average. Its competing phases and elements may have used any of our builds. Put on one zero, their energies agreed within 0.13 meV per atom in nine of ten, but about one magnetic run in fifty ended in another state."}, "notes": ["A learned potential took the relaxation's first steps, and DFT finished it. No distortion of lower symmetry was looked for, except any that an order of spins or orbitals brings, so the crystal may be unstable against one.", "The values with spin–orbit coupling rest on a further run, with no atom moved. All the others leave it out.", "The hull is built from a list of measured and predicted phases of these elements, in the same method. Most of those were relaxed by a learned potential and then loosely by DFT, which in a few left the potential's cell as it was.", "The states at the Fermi level are averaged over about 0.1 eV.", "A label such as Al1 counts that element's sites, in the structure's order.", "The formation energy is relative to fcc Ca, fcc Al and grey Sn.", "Our list of phases has no other structure of this formula, so none was compared.", "r²SCAN puts grey tin, the reference for Sn, about 0.1 eV per atom too far below white tin, the metal (against the real difference in Mehl et al., arXiv:2010.07168). So a metal's formation energy can be about 0.1 eV too high for each Sn atom, as our fit to measured intermetallics also finds, with a wide scatter. That changes its energy above the hull only where elemental Sn is a competing phase."], "structure": {"cell": {"a": 7.291, "c": 4.645}, "sites": [["Ca", "3f", 0.4176, 0, 0], ["Al", "1a", 0, 0, 0], ["Al", "3g", 0.7752, 0, 0.5], ["Sn", "2d", "1/3", "2/3", 0.5]], "relaxed_in": "r²SCAN", "before_relaxation": {"source": "a calculated one from the Alexandria database", "space_group": "P-62m", "cell": {"a": 7.392, "c": 4.573}, "sites": [["Ca", "3f", 0.4129, 0, 0], ["Al", "1a", 0, 0, 0], ["Al", "3g", 0.7719, 0, 0.5], ["Sn", "2d", "1/3", "2/3", 0.5]]}}, "values": {"formation_energy_eV_per_atom": -0.44, "energy_above_hull_meV_per_atom": 17, "cohesive_energy_eV_per_atom": 3.46, "band_gap_eV": 0.0, "states_at_fermi_level_per_eV_per_atom": 0.33, "unenhanced_sommerfeld_coefficient_mJ_per_K2_per_mol_of_atoms": 0.77, "density_g_per_cm3": 3.61, "volume_Å3_per_atom": 23.76, "magnetic_order": "none", "formation_energy_with_spin_orbit_eV_per_atom": -0.441, "band_gap_with_spin_orbit_eV": 0.0, "states_at_fermi_level_with_spin_orbit_per_eV_per_atom": 0.33, "dimensions_of_bonding": 3, "is_polar": false, "nearest_neighbours_Å": {"Al–Al": 2.84, "Al–Sn": 2.91, "Ca–Al": 3.04}, "neighbours": {"Ca": "7 Al (1 at 3.04, 2 at 3.49 and 4 at 3.52 Å), 4 Sn at 3.19 Å and 4 Ca at 3.79 Å", "Al1": "6 Al at 2.84 Å and 3 Ca at 3.04 Å", "Al2": "4 Al at 2.84 Å, 2 Sn at 2.91 Å and 6 Ca (2 at 3.49 and 4 at 3.52 Å)", "Sn": "3 Al at 2.91 Å and 6 Ca at 3.19 Å"}, "lowest_mixture_of_other_formulas": [{"formula": "Ca3Al2Sn3", "space_group": "Pnma", "share_of_atoms": 0.593, "formation_energy_eV_per_atom": -0.566, "structure_is_by_analogy": true}, {"formula": "CaAl2", "space_group": "Fd-3m", "share_of_atoms": 0.333, "formation_energy_eV_per_atom": -0.363, "structure_is_from": "the Materials Project"}, {"formula": "Al", "share_of_atoms": 0.074}], "energy_above_that_mixture_meV_per_atom": 17}, "notes_on_the_results": {"notes": ["The relaxed crystal is itself among the listed phases, one from Alexandria.", "No moments survive from a start with parallel spins."]}, "run_times": {"relaxation_and_ground_state": ["The learned potential PET-MAD, first guess at the structure, which DFT may not use (9 atoms): 18 s on 4 vCPUs (AMD EPYC).", "r²SCAN single point, 4 runs (9 atoms): from 8 s (200 k-points, light settings) to 12 s (200 k-points, spin-polarised, light settings) on 4 vCPUs (AMD EPYC), summing to 44 s.", "r²SCAN relaxation (9 atoms, 200 k-points, 5 steps): 17 s on 4 vCPUs (AMD EPYC).", "r²SCAN relaxation (9 atoms, 539 k-points, 10 steps): 19 s on 16 vCPUs (AMD EPYC).", "r²SCAN single point with band energies (9 atoms, 324 k-points, bands at 108 k-points): 6 s on 16 vCPUs (AMD EPYC).", "r²SCAN single point with density of states (9 atoms, 112 k-points, 896-point k-mesh for the density of states): 14 s on 4 vCPUs (AMD EPYC).", "r²SCAN+SOC single point with density of states (9 atoms, 112 k-points, 896-point k-mesh for the density of states): 15 s on 16 vCPUs (AMD EPYC).", "Together these used 17 vCPU-minutes."]}}